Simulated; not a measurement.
{"formula": "AgBiSF2", "space_group": "Cmcm", "property": "effective masses", "method": {"name": "r²SCAN without spin–orbit coupling or phonons, as the bare bands' conductivity masses, averaged over each edge's carriers at 300 K", "program": "The DFT code and BoltzTraP2 26.3.1", "known_error": "Without spin–orbit coupling, masses in compounds of Tl, Pb, Bi, Po or At can be far off, and in our tests on two lead chalcogenides were about four times the measured ones or more."}, "notes": ["A carrier's mass is the harmonic mean over directions.", "The distance to the next band is the least at one k-point, among the states within 0.1 eV of the edge.", "Spin–orbit coupling on its heavy atoms can change the masses markedly.", "Values are capped at 50 mₑ. A heavier mass is only rough, and the interpolation's noise can make it far too light.", "Coordinates of k are in the reciprocal axes of the conventional cell.", "The remaining notes are on the crystal's structure and ground state.", "r²SCAN puts Cu's and Ag's filled d levels too high, so such a compound's gap is typically 1 to 2 eV too narrow, and can close.", "With spin–orbit coupling a gap in r²SCAN is usually too narrow, so it needn't be nearer the real one than the gap without."], "values": {"electron_mass_mₑ": 0.57, "electron_masses_by_direction_mₑ": {"along a": 0.39, "along c": 0.69, "along b": 0.8}, "electron_density_of_states_mass_mₑ": 0.74, "effective_density_of_conduction_states_at_300_K_per_cm3": 1.6e+19, "conduction_bottom_at": "zone-boundary point k = (0, 1, 0)", "distance_to_the_next_conduction_band_eV": 0.06, "hole_mass_mₑ": 1.6, "hole_masses_by_direction_mₑ": {"along c": 1.0, "along a": 1.2, "along b": "over 50"}, "hole_density_of_states_mass_mₑ": 3.4, "effective_density_of_valence_states_at_300_K_per_cm3": 1.6e+20, "valence_top_at": "zone-boundary point k = (0.5, 0.5, 0)", "distance_to_the_next_valence_band_eV": 0.44}, "structure": {"cell": {"a": 3.839, "b": 14.141, "c": 7.263}, "sites": [["Ag", "4a", 0, 0, 0], ["Bi", "4c", 0, 0.2613, 0.25], ["S", "4c", 0, 0.896, 0.25], ["F", "8f", 0, 0.3076, 0.5613]], "relaxed_in": "r²SCAN", "starting_structure": "a calculated one from the Open Quantum Materials Database"}, "ground_state": {"method": "r²SCAN", "program": "dft", "energy_above_hull_meV_per_atom": 52, "magnetic_order": "none"}, "notes_on_the_results": {"notes": ["Holes, whose edge lies at the zone-boundary point k = (0.5, 0.5, 0): 1.00 mₑ along c, 1.19 along a and 110 along b, with a harmonic mean of 1.62. Their density-of-states mass, with all bands and valleys, is 3.44 mₑ. At the edge's own wavevector, the next band lies 0.54 eV lower. Among the states within 0.1 eV of the edge, that vertical distance falls to about 0.44 eV."]}, "run_times": {"this_property": ["r²SCAN single point with band energies, 3 runs (10 atoms, 48 k-points): from 9 s (bands at 2 k-points) to 15 s (bands at 87 k-points) on 4 vCPUs (AMD EPYC), summing to 35 s.", "r²SCAN single point with band energies, 4 runs (10 atoms, 48 k-points): from 8 s (bands at 320 k-points) to 17 s (bands at 249 k-points) on 16 vCPUs (AMD EPYC), summing to 43 s.", "BoltzTraP2, band interpolation and Boltzmann transport (10 atoms, 3 bands, 599 irreducible k-points): 16 s on 4 vCPUs (Intel Xeon).", "Together these used 15 vCPU-minutes."]}}